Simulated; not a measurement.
{"formula": "ScRuH", "space_group": "Pmma", "property": "plasma frequency and Fermi velocity", "method": {"name": "r²SCAN", "program": "The DFT code and BoltzTraP2 26.3.1", "known_error": "In our tests on 28 metals, its plasma frequencies missed the measured ones by 13% in the median and were mostly too high, most of all in the magnets Fe and FeSn, at 1.7 and 2.6 times the measured."}, "notes": ["BoltzTraP2 interpolated the bands from 463 irreducible k-points. The sums over the Fermi surface are at 300 K, without spin–orbit coupling. The plasma frequency is Drude's, unscreened. All electrons are taken to have one mean free path λ, which isn't calculated. Correlations that make electrons heavier are left out."], "structure": {"cell": {"a": 4.643, "b": 3.279, "c": 4.69}, "sites": [["Sc", "2e", 0.25, 0, 0.2569], ["Ru", "2f", 0.25, 0.5, 0.7229], ["H", "2b", 0, 0.5, 0]], "relaxed_in": "r²SCAN", "starting_structure": "a calculated one, made by putting other elements into a structure from the Materials Project or the Crystallography Open Database and relaxing it with the learned potential PET-OMat"}, "values": {"plasma_frequency_eV": 3.15, "rms_fermi_velocity_1e5_m_per_s": 5.34, "resistivity_times_mean_free_path_1e-16_ohm_m2": 28.7, "lowest_plasma_frequency_eV": 2.65, "highest_plasma_frequency_eV": 3.95, "resistivity_times_mean_free_path_along_best_axis_1e-16_ohm_m2": 22.9, "resistivity_times_mean_free_path_along_worst_axis_1e-16_ohm_m2": 33.2}, "ground_state": {"method": "r²SCAN", "program": "dft", "energy_above_hull_meV_per_atom": 0, "magnetic_order": "none"}, "notes_on_the_results": {"notes": ["The plasma frequency is 3.95 eV along b, 2.68 along a and 2.65 along c, with a root mean square of 3.15. On their own k-mesh, these sums have 0.16 states per eV and atom at the Fermi level.", "The resistivity times λ is 22.9 × 10⁻¹⁶ Ω m² along b, 32.6 along a and 33.2 along c, with a harmonic mean of 28.7."]}, "run_times": {"this_property": ["r²SCAN single point with band energies, 2 runs (6 atoms, 576 k-points): 6 s (bands at 176 k-points) and 6 s (bands at 320 k-points) on 4 vCPUs (AMD EPYC).", "r²SCAN single point with band energies (6 atoms, 576 k-points, bands at 463 k-points): 8 s on 16 vCPUs (Intel Xeon).", "BoltzTraP2, band interpolation and Boltzmann transport, 2 runs (6 atoms, 5 bands): 8 s (176 irreducible k-points) and 12 s (463 irreducible k-points) on 4 vCPUs (AMD EPYC).", "Together these used 4.3 vCPU-minutes."]}}